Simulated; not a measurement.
{"material": "amorphous SiO₂/largely crystalline HfO₂ with an oxide layer of 50% Mo and 50% Yb", "family": "dipole layers between amorphous silica and largely crystalline hafnia", "design": {"dopant": "Yb", "codopant": "Mo", "share": 50}, "added_cations_1e14_per_cm2": {"Mo": 3.63, "Yb": 3.63}, "method": "Learned potentials made this structure. NEP89 quenched the two films, and PET-MAD relaxed them, and then, with every mass set to 25 u, melted the middle of the stack at 5000 K, held it at 3200 K for 4.5 ps, cooled it to 1400 K in 9 ps and then to 100 K, and relaxed it. r²SCAN in VASP at 420 eV (PAW, Γ point, dipole correction) then relaxed it for up to 12 steps, towards 0.12 eV/Å. Atoms tagged 0 stayed where the potentials put them, and those tagged 2 moved as one body. A threshold shift is the vacuum step of a blank, which is the same stack with a layer of HfO₂, less this stack's. The learned potential is poor for open 4f shells, so it melted Lu in place of Yb, and only the DFT relaxation tells the two apart. There Yb is trivalent, with its 4f electrons held in the core, so their levels are left out of the gap. Our DFT code has no PAW file of Eu, Gd or Yb with 4f in the core, so VASP calculated these cells. The undoped ones are our DFT code's.", "check_against_measurements": "This method missed its check: for six elements, differences between mean shifts were 0.32 V off, where 0.25 was allowed and predicting no change gives 0.44. That supports a large change's direction, and not its size. The other quantities are unchecked. No measured shift was compared for Mo. No measured shift was compared for Yb.", "limits": "There is no silicon channel, gate metal or fixed charge, and the layer was put at the interface by hand. The potentials have no explicit long-range electrostatics. PET-MAD's energies favour large dipoles more than r²SCAN's do, so it probably exaggerates differences between layers. The slab's free faces can set its gap. The melt's height is fixed by an assumed volume for each oxide, which the added thickness mostly repeats.", "note": "This is one small glass. Its step scatters from glass to glass by 0.6 to 1.2 V, depending on the layer, so only the mean of many is a prediction. A state's shares are of its weight inside VASP's PAW spheres, and another division would give other shares.", "zero_of_the_shifts": "The blank only adds HfO₂ to HfO₂, which should shift nothing, yet its vacuum step lies 0.26 ± 0.05 V from that of the stack with no layer, for an unknown cause. So the zero of these shifts is unsure by about that much, and those from the blank were mostly more negative than the measured ones. This layer's mean shift is negative from the blank and positive from the stack with no layer, so the calculation doesn't show which way it moves a threshold.", "threshold_shift_of_all_cells_V": {"mean": -0.118, "standard_error": 0.078, "cells": 128, "mean_from_the_stack_with_no_layer": 0.147}, "r2SCAN": {"vacuum_step_hafnia_less_silica_eV": 0.462, "slab_gap_eV": 1.034, "highest_filled_state_shares": {"O": 0.92, "Si": 0.0, "Hf": 0.08, "Yb": 0.0, "Mo": 0.0}, "lowest_empty_state_shares": {"O": 0.25, "Si": 0.0, "Hf": 0.02, "Yb": 0.01, "Mo": 0.72}, "threshold_shift_V": -1.346, "largest_force_left_eV_per_angstrom": 1.531, "dopants": {"Mo": {"effective_coordination_number": 4.19, "oxygen_bond_angstrom": 1.819, "share_of_its_oxygens_on_Si": 0.06, "share_of_its_oxygens_on_Hf": 0.41}, "Yb": {"effective_coordination_number": 5.18, "oxygen_bond_angstrom": 2.197, "share_of_its_oxygens_on_Si": 0.45, "share_of_its_oxygens_on_Hf": 0.25}}, "Si_O_Si_bridges": 44, "oxygens_on_one_Si": 8, "O_O_bonds": 0}, "structure_from_the_learned_potentials": {"cell_angstrom": [10.5, 10.5, 30.0], "elements": "O Si O O O O Si O O O Si O O Si O O Si Si Si O O Si O O O Si Si O Si O O O Si O O Si Si O O Si O Si O Si O O O O Si Si O O Si O O Si O O Si O O O O O O O Si O O O Si O O O Hf O O O O O Hf O O Hf O O Hf O O O Hf O O O Hf O O O Hf O Hf O O O O O O O O O O O Hf O O Hf Hf Hf O O Hf O O Hf Hf Hf Hf Hf Hf Hf O O O Hf Hf Hf O O O O O O Hf O Yb O O Mo Mo O Yb O O O Yb O O Mo O O Yb O O O Mo O O O O O", "tags": "01001000101100110111010010110011010010011000100000010010000101110110111111221222111211221221211221211122211212222211212222212122211111112111121211111111111111111111111111", "positions_angstrom": [[7.891, 5.193, 6.389], [9.338, 1.764, 10.47], [6.822, 0.282, 8.119], [1.609, 0.13, 8.069], [2.192, 1.262, 10.166], [0.536, 1.276, 5.948], [8.693, 3.921, 7.053], [8.406, 7.182, 8.09], [2.762, 7.245, 12.53], [0.491, 7.145, 7.982], [9.168, 4.674, 10.147], [7.826, 1.791, 9.936], [2.058, 3.404, 5.439], [9.74, 7.282, 9.029], [10.026, 6.058, 10.068], [6.813, 8.849, 10.128], [4.563, 2.6, 8.328], [2.204, 8.253, 11.434], [5.933, 4.077, 14.262], [7.903, 5.238, 10.978], [5.439, 8.671, 7.822], [9.816, 9.312, 11.232], [3.94, 5.146, 5.3], [1.858, 6.798, 5.71], [2.14, 4.926, 9.467], [4.308, 0.776, 5.999], [7.435, 5.88, 12.366], [0.685, 8.718, 11.801], [6.03, 9.64, 8.972], [7.02, 7.79, 5.916], [6.272, 9.837, 12.628], [3.992, 1.372, 12.06], [7.302, 1.797, 8.385], [9.722, 8.754, 9.703], [4.41, 7.724, 5.554], [0.564, 7.515, 6.386], [6.967, 8.737, 11.75], [9.622, 7.086, 5.758], [4.414, 2.258, 5.25], [3.318, 4.264, 10.389], [9.678, 0.458, 11.381], [1.221, 1.483, 8.872], [6.127, 2.892, 8.425], [3.434, 6.524, 6.036], [6.328, 4.791, 12.819], [3.928, 3.719, 7.373], [5.436, 10.142, 5.642], [4.317, 1.161, 7.59], [8.194, 6.815, 6.51], [3.628, 3.622, 5.784], [8.135, 2.38, 7.101], [2.377, 7.598, 9.912], [0.884, 2.815, 6.368], [3.536, 6.479, 7.646], [10.158, 1.507, 9.121], [1.424, 10.497, 6.447], [8.848, 4.271, 8.614], [2.868, 0.084, 5.711], [5.616, 8.594, 6.205], [9.706, 3.312, 10.943], [0.703, 9.109, 6.129], [6.428, 7.184, 12.129], [3.169, 4.157, 11.986], [4.824, 0.003, 9.802], [10.112, 3.799, 6.28], [4.006, 2.946, 9.797], [3.009, 6.318, 9.174], [1.507, 2.741, 7.884], [4.238, 5.693, 10.221], [8.569, 8.67, 12.034], [3.575, 0.476, 10.804], [3.063, 9.586, 11.414], [4.739, 9.178, 19.216], [6.513, 0.85, 21.058], [10.059, 0.604, 23.22], [8.311, 9.988, 22.934], [10.046, 0.869, 21.067], [6.559, 9.666, 24.745], [8.31, 7.264, 22.741], [8.306, 2.014, 22.734], [10.064, 4.886, 19.317], [8.398, 3.467, 18.869], [5.198, 1.296, 18.722], [4.808, 8.518, 24.322], [10.024, 6.045, 21.095], [8.313, 0.81, 19.168], [1.308, 8.52, 24.326], [1.307, 4.741, 22.936], [4.789, 0.208, 15.39], [4.808, 9.989, 22.931], [8.308, 3.265, 24.32], [1.205, 0.933, 19.1], [8.309, 4.739, 22.934], [5.083, 6.34, 19.081], [8.321, 7.438, 20.651], [3.059, 1.973, 24.69], [3.063, 7.224, 24.698], [4.431, 4.711, 14.362], [6.558, 5.853, 23.225], [3.112, 0.802, 21.002], [10.032, 9.999, 19.478], [9.776, 9.876, 17.217], [4.806, 4.74, 22.935], [6.555, 7.225, 24.693], [6.557, 1.973, 24.688], [3.043, 6.171, 21.133], [8.117, 9.732, 15.094], [4.804, 7.265, 22.738], [0.938, 6.207, 18.972], [4.806, 2.014, 22.734], [10.055, 1.972, 24.693], [1.308, 9.99, 22.933], [3.058, 0.604, 23.219], [1.305, 7.267, 22.744], [3.162, 0.387, 17.492], [8.318, 2.228, 20.582], [8.31, 8.517, 24.324], [7.608, 3.284, 17.016], [3.057, 9.666, 24.746], [1.305, 2.017, 22.736], [4.807, 3.265, 24.32], [10.06, 9.664, 24.749], [10.056, 7.222, 24.702], [1.338, 7.308, 20.569], [10.058, 5.855, 23.228], [1.318, 2.393, 20.573], [1.306, 3.267, 24.322], [6.56, 0.602, 23.218], [3.057, 5.855, 23.227], [6.6, 10.02, 19.45], [10.025, 8.588, 20.894], [6.423, 3.394, 20.583], [10.057, 3.42, 20.818], [6.514, 5.073, 19.387], [4.706, 7.48, 20.635], [4.771, 2.225, 20.63], [6.557, 4.413, 24.748], [6.604, 6.106, 21.172], [2.972, 8.596, 20.882], [3.139, 3.25, 20.388], [8.281, 6.05, 19.127], [10.057, 4.412, 24.75], [2.899, 9.984, 19.455], [3.056, 4.413, 24.75], [6.66, 0.64, 14.192], [8.464, 6.211, 13.546], [6.6, 8.592, 20.851], [4.666, 1.252, 16.804], [10.157, 2.465, 14.429], [0.986, 3.451, 18.696], [4.311, 5.971, 12.574], [7.199, 4.33, 15.227], [8.278, 7.268, 16.271], [10.147, 2.172, 16.194], [3.46, 2.642, 13.523], [1.311, 2.034, 13.905], [5.644, 2.52, 13.951], [8.272, 9.093, 16.716], [6.561, 1.668, 16.395], [8.331, 8.772, 18.98], [1.54, 2.054, 17.342], [6.7, 9.675, 17.304], [8.719, 1.667, 13.782], [6.046, 4.068, 17.695], [9.174, 5.891, 15.329], [9.245, 4.762, 16.737], [3.581, 2.556, 16.228], [0.181, 6.581, 15.255], [1.257, 8.904, 19.079], [9.969, 4.188, 14.237]]}, "structure_after_r2SCAN": {"cell_angstrom": [10.5, 10.5, 30.0], "elements": "O Si O O O O Si O O O Si O O Si O O Si Si Si O O Si O O O Si Si O Si O O O Si O O Si Si O O Si O Si O Si O O O O Si Si O O Si O O Si O O Si O O O O O O O Si O O O Si O O O Hf O O O O O Hf O O Hf O O Hf O O O Hf O O O Hf O O O Hf O Hf O O O O O O O O O O O Hf O O Hf Hf Hf O O Hf O O Hf Hf Hf Hf Hf Hf Hf O O O Hf Hf Hf O O O O O O Hf O Yb O O Mo Mo O Yb O O O Yb O O Mo O O Yb O O O Mo O O O O O", "tags": "01001000101100110111010010110011010010011000100000010010000101110110111111221222111211221221211221211122211212222211212222212122211111112111121211111111111111111111111111", "positions_angstrom": [[7.891, 5.193, 6.389], [9.343, 1.758, 10.462], [6.822, 0.282, 8.119], [1.609, 0.13, 8.069], [2.198, 1.277, 10.149], [0.536, 1.276, 5.948], [8.693, 3.921, 7.053], [8.406, 7.182, 8.09], [2.654, 7.252, 12.495], [0.491, 7.145, 7.982], [9.135, 4.652, 10.164], [7.828, 1.802, 9.93], [2.058, 3.404, 5.439], [9.74, 7.282, 9.029], [9.947, 6.072, 10.106], [6.802, 8.779, 10.082], [4.563, 2.6, 8.328], [2.12, 8.264, 11.398], [5.604, 3.949, 14.213], [7.842, 5.084, 11.025], [5.439, 8.671, 7.822], [9.738, 9.305, 11.234], [3.94, 5.146, 5.3], [1.858, 6.798, 5.71], [2.091, 4.921, 9.392], [4.308, 0.776, 5.999], [7.303, 5.707, 12.403], [0.617, 8.734, 11.8], [6.03, 9.64, 8.972], [7.02, 7.79, 5.916], [6.054, 9.723, 12.454], [3.913, 1.331, 12.08], [7.302, 1.797, 8.385], [9.694, 8.756, 9.697], [4.41, 7.724, 5.554], [0.564, 7.515, 6.386], [6.893, 8.629, 11.711], [9.622, 7.086, 5.758], [4.414, 2.258, 5.25], [3.232, 4.247, 10.361], [9.626, 0.451, 11.385], [1.221, 1.483, 8.872], [6.127, 2.892, 8.425], [3.434, 6.524, 6.036], [6.091, 4.676, 12.791], [3.928, 3.719, 7.373], [5.436, 10.142, 5.642], [4.317, 1.161, 7.59], [8.194, 6.815, 6.51], [3.628, 3.622, 5.784], [8.135, 2.38, 7.101], [2.302, 7.596, 9.881], [0.884, 2.815, 6.368], [3.536, 6.479, 7.646], [10.156, 1.48, 9.113], [1.424, 10.497, 6.447], [8.848, 4.271, 8.614], [2.868, 0.084, 5.711], [5.616, 8.594, 6.205], [9.734, 3.296, 10.927], [0.703, 9.109, 6.129], [6.389, 7.07, 12.118], [2.981, 4.13, 11.938], [4.834, 0.014, 9.806], [10.112, 3.799, 6.28], [3.996, 2.962, 9.788], [2.958, 6.324, 9.157], [1.507, 2.741, 7.884], [4.147, 5.692, 10.243], [8.491, 8.66, 12.039], [3.561, 0.464, 10.789], [3.011, 9.569, 11.337], [3.701, 8.629, 19.183], [5.441, 0.238, 20.985], [8.978, 0.023, 23.112], [7.231, 9.407, 22.825], [9.088, 0.299, 20.936], [5.479, 9.085, 24.636], [7.229, 6.683, 22.632], [7.226, 1.434, 22.625], [8.986, 4.315, 19.274], [7.357, 2.875, 18.835], [4.495, 0.721, 18.607], [3.727, 7.938, 24.214], [8.947, 5.492, 21.012], [7.288, 0.185, 19.182], [0.227, 7.939, 24.217], [0.227, 4.161, 22.827], [4.256, -0.197, 15.153], [3.727, 9.408, 22.822], [7.227, 2.685, 24.211], [0.297, 0.366, 18.972], [7.228, 4.158, 22.825], [3.954, 5.753, 19.002], [7.256, 6.849, 20.549], [1.979, 1.392, 24.581], [1.982, 6.644, 24.59], [4.128, 4.611, 14.315], [5.478, 5.272, 23.116], [2.098, 0.159, 20.965], [9.02, 9.442, 19.348], [8.683, 9.476, 17.151], [3.725, 4.16, 22.826], [5.474, 6.644, 24.584], [5.477, 1.393, 24.579], [1.96, 5.575, 21.035], [7.115, 9.135, 15.041], [3.724, 6.685, 22.63], [-0.138, 5.634, 18.9], [3.725, 1.434, 22.625], [8.974, 1.391, 24.584], [0.227, 9.409, 22.824], [1.977, 0.023, 23.11], [0.224, 6.687, 22.635], [2.477, -0.118, 17.399], [7.242, 1.665, 20.513], [7.229, 7.937, 24.216], [6.769, 2.924, 16.938], [1.976, 9.085, 24.637], [0.224, 1.436, 22.627], [3.726, 2.685, 24.211], [8.979, 9.084, 24.64], [8.975, 6.642, 24.593], [0.261, 6.733, 20.472], [8.977, 5.275, 23.119], [0.164, 1.766, 20.486], [0.226, 2.687, 24.213], [5.479, 0.022, 23.109], [1.976, 5.275, 23.118], [5.586, 9.428, 19.358], [8.94, 8.032, 20.759], [5.328, 2.802, 20.461], [8.931, 2.836, 20.828], [5.392, 4.502, 19.284], [3.634, 6.91, 20.546], [3.77, 1.537, 20.51], [5.477, 3.833, 24.639], [5.51, 5.522, 21.068], [1.889, 8.008, 20.781], [2.135, 2.345, 19.56], [7.164, 5.451, 19.047], [8.977, 3.832, 24.641], [1.844, 9.386, 19.361], [1.975, 3.833, 24.641], [6.21, 0.424, 14.139], [8.281, 5.908, 13.642], [5.567, 7.996, 20.747], [4.033, 0.639, 16.7], [9.935, 2.112, 14.392], [-0.214, 2.91, 18.768], [4.15, 5.928, 12.596], [6.807, 4.164, 15.242], [7.523, 6.739, 16.297], [10.327, 1.596, 16.048], [3.136, 2.576, 13.481], [0.993, 1.969, 13.501], [5.301, 2.394, 13.98], [7.249, 8.569, 16.697], [5.997, 1.203, 16.338], [7.296, 8.183, 18.815], [1.256, 1.878, 17.649], [5.621, 9.169, 17.224], [8.396, 1.313, 13.946], [5.151, 3.678, 17.459], [8.669, 5.445, 15.543], [8.613, 4.252, 16.934], [3.097, 2.084, 16.163], [-0.358, 6.225, 15.715], [0.209, 8.317, 18.96], [9.582, 3.835, 14.49]]}, "run_times": ["melt and quench of 2 cells with the learned potential PET-MAD, 64 runs (170 atoms): 2,215 to 4,688 s each on 4 vCPUs (AMD EPYC, Intel Xeon).", "r²SCAN relaxation in VASP, 128 runs (170 atoms): 1,305 to 7,396 s each on 16 vCPUs (AMD EPYC, Intel Xeon).", "HSE06 single point in VASP, 4 runs (170 atoms): 1,923 to 3,424 s each on 16 vCPUs (AMD EPYC, Intel Xeon)."]}